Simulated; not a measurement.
{"material": "I4/mmm Y₂BiO₂(101) on Cmcm ZrSi₂(001)", "family": "joints between two conductors", "design": {"substrate": "ZrSi2", "film": "Y2BiO2", "fit": 1}, "method": "One abrupt interface between two stoichiometric slabs in vacuum, at 0 K, with the film strained to the substrate. Indices are on the axes of each space group's standard setting. Each crystal was relaxed beforehand in r²SCAN+rVV10 in VASP. The learned potential PET-MAD ranked its faces and endings, and with D3 chose the arrangement, and but for magnetic metals and some other magnets set the film's thinning and inner displacements and each slab's far face, which DFT holds as they are. r²SCAN+rVV10 in our DFT code (PAW, 480 eV, dipole correction) relaxed up to 6 Å on each side of the interface, and the same atoms of each slab alone, for up to three pairs of endings. The values are those of the pair with the highest work of separation less the cost of its two cuts, which is the potential's less what the bare slabs gain in DFT.", "check_against_measurements": {"summary": "The works were compared with published values for 30 pairs. The 6 pairs of solid elements, whose values rest on estimated surface energies, were 0.27 J/m² off (root mean square), but the 24 of a metal on a carbide, nitride or boride, mostly measured as liquid drops and then raised by 28% (the median by which the solid metals' calculated surface energies exceed their liquids' measured surface tensions), were 1.3 J/m² too high on average, and their differences hardly beat predicting none (1.15 against 1.26 J/m²). The work functions of 41 faces, nearly all of elements, were 0.31 eV off, and 0.11 eV too low on average. Works between other compounds, and the distance, are unchecked. About a fifth of the library was added after this comparison: most of its magnets, ordered alloys and semimetals, every crystal of over 24 atoms, and those with Pr, Nd or a noble gas.", "properties": {"work of separation": {"bar": "missed, with an error in a change of 1.18 J/m², against a bar of 0.45 and 1.44 for predicting no change", "least_change_taken_as_resolved": "1.45 J/m²"}, "contact potential": {"bar": "missed, with an error in a change of 0.41 eV, against a bar of 0.30 and 0.82 for predicting no change", "least_change_taken_as_resolved": "0.45 eV"}}}, "warnings": ["Nothing tests how far the two crystals would react in time, or whether this interface could be grown. Other faces, endings or oxygen contents can give very different values."], "substrate": {"formula": "ZrSi2", "space_group": "Cmcm", "lattice_lengths_A": [3.682, 14.811, 3.664], "face": "(001)", "cells_in_the_ending": 1, "outer_planes_before_relaxing": "ZrSi₂, ZrSi₂ at 1.8 Å", "on_the_relaxed_bare_face": "each element's outermost atom lies at a depth of 0.0 Å for Si and 0.2 Å for Zr", "bare_work_function_eV": 4.43}, "film": {"formula": "Y2BiO2", "space_group": "I4/mmm", "lattice_lengths_A": [3.855, 3.855, 13.401], "face": "(101)", "cells_in_the_ending": 1, "outer_planes_before_relaxing": "O, Y at 0.3 Å, Y at 1.5 Å, O at 1.9 Å", "on_the_relaxed_bare_face": "each element's outermost atom lies at a depth of 0.0 Å for O, 0.5 Å for Y and 2.4 Å for Bi", "note": "The lattice lengths are the unstrained crystal's, and the bare levels the strained film's.", "bare_work_function_eV": 2.02}, "fit": "2 cells of Y₂BiO₂(101) on 2 of ZrSi₂(001), with [11-1] along [100], in 54.5 Å² and 82 atoms; the film is strained by +2.7% and −1.3% in the plane and −0.3% along its normal", "values": {"work_of_separation_J_per_m2": 1.25, "shortest_distance_across_A": 1.8, "contact_potential_eV": -2.41}, "standard_errors": {"work_of_separation_J_per_m2": 0.01, "contact_potential_eV": 0.78, "shortest_distance_across_A": 0.18}, "definitions": {"work_of_separation_J_per_m2": "The energy to part the interface into two relaxed slabs, with the film still strained.", "shortest_distance_across_A": "The shortest distance between an atom of the substrate and one of the film.", "contact_potential_eV": "The film's work function less the substrate's, on the bare faces that join.", "standard_errors": "Rough allowances for tied endings, a field in a slab, charge in r²SCAN's bands or a semimetal's gap on the k-mesh. They aren't statistical, and leave out the method's own error."}, "search": ["the learned potential PET-MAD, with D3's dispersion, relaxed 48 placings of 3 pairs of endings, and has a work of separation of 1.37 J/m² for this one", "ZrSi₂ ends, before relaxing and in one cell of its face, in ZrSi₂, ZrSi₂ at 1.8 Å", "Y₂BiO₂ ends, before relaxing and in one cell of its face, in O, Y at 0.3 Å, Y at 1.5 Å, O at 1.9 Å"], "other_endings": ["in the same DFT with Y₂BiO₂ ending in Bi, O at 0.9 Å, Y at 1.2 Å, Y at 2.5 Å, which ranks 0.00 J/m² behind: contact potential −0.86 eV and work of separation 1.23 J/m², with a bare work function of 3.57 eV for Y₂BiO₂ and O–Zr nearest across (its joined cell's furthest atom, of Bi, moved 1.19 Å)", "in the same DFT with Y₂BiO₂ ending in Y, O at 0.3 Å, Bi at 1.2 Å, O at 2.2 Å, which ranks 0.20 J/m² behind: contact potential −2.00 eV and work of separation 1.16 J/m², with a bare work function of 2.43 eV for Y₂BiO₂ and O–Zr nearest across (its joined cell's furthest atom, of O, moved 0.73 Å)", "another pair of endings ties with the first, in this ranking or in the potential's alone, so its values could have come first"], "bonding": "shortest distance across 1.80 Å (O–Si, the film's atom first); contacts within 1.17 times their covalent radii and 0.7 Å of both atoms' shortest: O–Si 1.8 per nm² at 1.80 Å, O–Zr 1.8 per nm² at 2.08 Å, Y–Si 3.7 per nm² at 2.80–3.32 Å, Y–Zr 3.7 per nm² at 3.55–4.00 Å", "structure": {"cell_A": [[-7.364, 0.0, 0.0], [1.841, -7.406, 0.0], [0.0, 0.0, 40.32]], "symbols": "Zr Si Si Zr Si Si Zr Si Si Zr Si Si Zr Si Si Zr Si Si Zr Si Si Zr Si Si Zr Si Si Zr Si Si Zr Si Si Zr Si Si Zr Si Si Zr Si Si Bi O Y Y O Bi O Y Y O Bi O Y Y O Bi O Y Y O Bi O Y Y O Bi O Y Y O Bi O Y Y O Bi O Y Y O", "substrate_atoms": 42, "positions_from_the_learned_potential_A": [[-5.52, -5.86, 7.32], [-5.52, -0.52, 7.08], [0.0, -3.79, 7.39], [0.0, -1.54, 9.0], [0.0, -6.68, 9.07], [-5.52, -3.7, 9.03], [-5.52, -5.84, 10.92], [-5.52, -0.8, 10.89], [0.0, -3.69, 10.93], [-0.0, -1.57, 12.73], [0.0, -6.64, 12.73], [-5.52, -3.7, 12.73], [-5.52, -5.84, 14.55], [-5.54, -0.81, 14.55], [0.01, -3.69, 14.58], [-0.01, -1.55, 16.46], [-0.01, -6.61, 16.35], [-5.5, -3.72, 16.49], [-5.47, -5.98, 18.15], [-5.38, -0.58, 18.35], [0.14, -3.7, 18.3], [-1.84, -5.86, 7.32], [-1.84, -0.52, 7.08], [-3.68, -3.79, 7.39], [-3.68, -1.54, 9.0], [-3.68, -6.68, 9.07], [-1.84, -3.7, 9.03], [-1.84, -5.84, 10.92], [-1.84, -0.8, 10.89], [-3.68, -3.69, 10.93], [-3.68, -1.57, 12.73], [-3.68, -6.64, 12.73], [-1.84, -3.7, 12.73], [-1.84, -5.84, 14.54], [-1.84, -0.78, 14.56], [-3.66, -3.71, 14.53], [-3.7, -1.57, 16.36], [-3.64, -6.7, 16.36], [-1.9, -3.69, 16.41], [-1.86, -5.81, 18.11], [-2.05, -0.57, 18.21], [-3.67, -3.75, 18.16], [-5.01, -6.48, 33.24], [-3.01, -0.03, 33.1], [-0.67, -5.35, 32.79], [-3.52, -4.1, 31.48], [-2.01, -5.69, 31.13], [1.54, -6.7, 30.22], [-3.07, -3.99, 29.28], [-1.55, -5.58, 28.95], [-4.65, -4.4, 27.75], [-3.13, -5.97, 27.43], [0.51, -6.96, 26.51], [-4.13, -4.26, 25.59], [-2.61, -5.83, 25.28], [-5.74, -4.65, 24.14], [-4.23, -6.25, 23.71], [-2.58, -0.04, 22.74], [-5.36, -4.53, 21.94], [-3.83, -6.13, 21.52], [0.18, -5.09, 20.84], [-5.59, -6.44, 20.19], [-5.93, -2.78, 33.24], [-2.09, -3.73, 33.1], [-1.6, -1.64, 32.79], [-4.44, -0.39, 31.48], [-2.94, -1.98, 31.13], [0.62, -3.0, 30.22], [-3.99, -0.28, 29.28], [-2.47, -1.87, 28.95], [-5.57, -0.69, 27.75], [-4.05, -2.27, 27.43], [-0.41, -3.26, 26.51], [-5.05, -0.55, 25.59], [-3.53, -2.12, 25.28], [-6.66, -0.95, 24.08], [-5.17, -2.54, 23.7], [-1.74, -3.43, 22.71], [-6.2, -0.87, 21.82], [-4.77, -2.49, 21.48], [-0.48, -1.26, 20.42], [0.69, -3.1, 19.92]], "relaxed_positions_A": [[-5.52, -5.86, 7.32], [-5.52, -0.52, 7.08], [0.0, -3.79, 7.39], [0.0, -1.54, 9.0], [0.0, -6.68, 9.07], [-5.52, -3.7, 9.03], [-5.52, -5.84, 10.92], [-5.52, -0.8, 10.89], [0.0, -3.69, 10.93], [0.0, -1.57, 12.73], [0.0, -6.64, 12.73], [-5.52, -3.7, 12.73], [-5.52, -5.86, 14.55], [-5.54, -0.78, 14.56], [0.01, -3.69, 14.61], [-0.01, -1.54, 16.46], [0.01, -6.63, 16.36], [-5.51, -3.72, 16.51], [-5.48, -5.98, 18.19], [-5.4, -0.61, 18.34], [0.11, -3.69, 18.32], [-1.84, -5.86, 7.32], [-1.84, -0.52, 7.08], [-3.68, -3.79, 7.39], [-3.68, -1.54, 9.0], [-3.68, -6.68, 9.07], [-1.84, -3.7, 9.03], [-1.84, -5.84, 10.92], [-1.84, -0.8, 10.89], [-3.68, -3.69, 10.93], [-3.68, -1.57, 12.73], [-3.68, -6.64, 12.73], [-1.84, -3.7, 12.73], [-1.84, -5.86, 14.55], [-1.84, -0.77, 14.56], [-3.67, -3.71, 14.57], [-3.7, -1.55, 16.38], [-3.67, -6.69, 16.38], [-1.86, -3.68, 16.47], [-1.84, -5.85, 18.1], [-2.02, -0.62, 18.21], [-3.67, -3.77, 18.17], [-5.03, -6.45, 33.27], [-3.03, 0.01, 33.12], [-0.69, -5.31, 32.82], [-3.54, -4.06, 31.51], [-2.03, -5.65, 31.15], [1.52, -6.67, 30.25], [-3.09, -3.95, 29.31], [-1.57, -5.54, 28.98], [-4.67, -4.36, 27.77], [-3.15, -5.93, 27.46], [0.49, -6.93, 26.54], [-4.15, -4.22, 25.62], [-2.63, -5.79, 25.31], [-5.73, -4.59, 24.16], [-4.24, -6.21, 23.73], [-2.59, 0.04, 22.79], [-5.33, -4.47, 21.95], [-3.84, -6.09, 21.57], [0.18, -5.03, 20.9], [-5.6, -6.41, 20.23], [-5.95, -2.74, 33.27], [-2.11, -3.7, 33.12], [-1.62, -1.61, 32.82], [-4.46, -0.36, 31.51], [-2.96, -1.95, 31.15], [0.6, -2.97, 30.25], [-4.01, -0.25, 29.31], [-2.49, -1.84, 28.98], [-5.59, -0.66, 27.77], [-4.07, -2.23, 27.46], [-0.43, -3.22, 26.54], [-5.07, -0.52, 25.62], [-3.55, -2.09, 25.31], [-6.65, -0.92, 24.09], [-5.16, -2.49, 23.72], [-1.73, -3.41, 22.78], [-6.19, -0.84, 21.84], [-4.73, -2.44, 21.52], [-0.5, -1.22, 20.49], [0.65, -3.07, 19.92]], "largest_force_eV_per_A": 0.051}, "run_times": ["structure search with the learned potential PET-MAD and D3 (82 atoms): 101 s on 16 vCPUs (AMD EPYC).", "r²SCAN+rVV10 relaxation of a slab in our DFT code, 7 runs (40 to 82 atoms): 20 to 268 s each on 16 vCPUs (AMD EPYC, Intel Xeon).", "r²SCAN+rVV10 single point of a slab in our DFT code, 7 runs (40 to 82 atoms): 45 to 253 s each on 16 vCPUs (AMD EPYC, Intel Xeon)."]}